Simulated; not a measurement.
{"material": "amorphous Si₈₁B₁₉ oxynitride with 31% N", "family": "silicate glasses and oxynitrides", "design": {"base": "Si", "second": "B", "second_percent": 19, "third": null, "third_percent": 0, "fourth": null, "fourth_percent": 0, "nitrogen": 31}, "nominal_atomic_percent": {"B": 7.17, "N": 19.3, "O": 42.96, "Si": 30.57}, "method": "One cell of this glass, which learned potentials quenched from the melt and DFT then relaxed. One cell's values scatter about the glass's. Springs kept the hot anions from pairing. So fast a quench leaves more disorder than a real glass has, and the composition may really crystallise or unmix. VASP then calculated the cells in r²SCAN+rVV10 at one k-point, without spin. A cell counts as relaxed if no force is over 0.15 eV/Å. A learned potential proposes how the ions follow a strain or a field, and directions in which it slides are pinned. That can leave one cell's modulus a fifth too high. The moduli are Voigt's averages, an upper bound. Neighbours are counted within 1.32 times the cation's usual distance to its three nearest anions, and their means are over the cations. The mean bond length averages each kind of bond's median. The formation energy is from the elements' crystals and molecules, whose runs had their own cutoff and k-meshes, with no correction. The electrons' responses are plain r²SCAN's. The spectrum is of independent electrons on a finer mesh, with the empty bands raised by HSE06's shift. Tauc's line is fitted where α is 30,000 to 200,000 per cm, and no gap is given where it ends well below the cells' lowest transitions. The index is at 633 nm, from ε∞ in a finite field, with that spectrum's dispersion.", "check_against_measurements": {"summary": "Against measurements on dense films and bulk glasses of oxides and oxynitrides, this method's mean error, and its root-mean-square error in a change, were: density 1% low and 5% (45 cases); Young's modulus 18% low and 21% (29 cases); index 1% high and 3% (34 cases); dielectric constant κ 3% low and 37% (76 cases); Tauc gap 13% low and 23% (31 cases, and 1 with no value). Over amorphous materials of all sorts, they were 1% high and 2% for 50 bond lengths, and 1% high and 13% for 53 coordination numbers. No formation energy or thermal conductivity was compared.", "properties": {"density": {"bar": "met", "least_change_taken_as_resolved": "12%"}, "Young's modulus": {"bar": "missed, with an error in a change of 21% (23% among films), against a bar of 11% and 64% for predicting no change", "least_change_taken_as_resolved": "26%"}, "refractive index": {"bar": "missed, with an error in a change of 4.1% among films, against a bar of 3.5% and 19% for predicting no change", "least_change_taken_as_resolved": "7%"}, "dielectric constant κ": {"bar": "missed, with an error in a change of 37% (45% among films), against a bar of 15% and 90% for predicting no change", "least_change_taken_as_resolved": "45%"}, "Tauc gap": {"bar": "missed, with an error in a change of 23%, against a bar of 9% and 39% for predicting no change", "least_change_taken_as_resolved": "26%"}, "mean bond length": {"bar": "missed, with an error in a change of 2.7% among films, against a bar of 2% and 22% for predicting no change", "least_change_taken_as_resolved": "4%"}, "mean coordination number": {"bar": "missed, with an error in a change of 13% (15% among films), against a bar of 10% and 69% for predicting no change", "least_change_taken_as_resolved": "17%"}}}, "caution": "Some of these results are doubtful; see the notes after them.", "atoms_in_the_cell": {"B": 7, "N": 19, "O": 42, "Si": 30}, "density_g_per_cm3": 2.627, "youngs_modulus_gpa": 127.843, "mean_coordination": 3.865, "mean_bond_length_angstrom": 1.636, "formation_energy_ev_per_atom": -2.232, "static_dielectric_constant": 5.422, "refractive_index": 1.671, "tauc_gap_ev": 6.264, "bulk_modulus_gpa": 75.067, "shear_modulus_gpa": 52.56, "electronic_dielectric_constant": 2.748, "hse06_gap_between_levels_at_gamma_ev": 5.451, "failures": [], "structure_from_the_learned_potential": {"cubic_cell_side_angstrom": 10.561, "positions_angstrom": {"B": [[7.96, 2.711, 2.356], [9.82, 1.233, 10.031], [6.824, 8.741, 9.723], [8.192, 0.051, 5.813], [2.177, 6.597, 0.025], [6.389, 5.882, 1.006], [3.644, 8.679, 3.65]], "N": [[2.093, 6.453, 1.461], [0.112, 1.083, 2.599], [3.951, 8.96, 2.259], [9.861, 7.675, 0.625], [10.557, 2.77, 6.352], [5.404, 8.842, 9.587], [1.219, 9.814, 4.214], [8.66, 0.467, 7.126], [9.264, 0.116, 4.84], [5.296, 5.464, 0.471], [7.444, 6.365, 1.74], [9.178, 5.468, 10.277], [9.278, 4.05, 7.981], [2.889, 0.996, 2.529], [9.364, 10.418, 10.112], [1.411, 3.523, 2.192], [4.272, 9.13, 4.849], [4.753, 6.073, 8.473], [2.387, 7.296, 5.844]], "O": [[2.51, 7.828, 3.561], [4.137, 0.805, 8.818], [10.201, 5.569, 2.307], [1.807, 5.315, 4.064], [2.258, 2.536, 4.713], [7.458, 8.762, 0.331], [6.897, 10.195, 5.468], [1.247, 6.155, 9.702], [4.922, 0.462, 0.684], [7.821, 2.675, 6.3], [6.823, 4.173, 9.275], [9.137, 3.19, 1.815], [1.363, 4.976, 6.765], [0.354, 8.859, 6.26], [8.076, 6.288, 4.178], [3.129, 7.521, 10.172], [3.769, 4.997, 5.976], [7.968, 1.466, 2.909], [5.205, 7.145, 6.112], [10.509, 7.375, 4.29], [4.072, 3.461, 2.846], [6.244, 4.718, 6.625], [1.459, 9.334, 1.585], [6.734, 0.519, 9.311], [8.523, 7.798, 6.193], [5.549, 0.199, 3.234], [7.677, 6.34, 8.269], [7.701, 8.899, 8.529], [6.809, 3.464, 2.304], [2.688, 2.514, 7.347], [1.26, 0.634, 6.434], [0.163, 2.006, 0.113], [9.675, 5.432, 5.785], [9.008, 1.791, 9.007], [3.716, 8.544, 7.71], [6.457, 8.23, 3.625], [4.328, 3.473, 9.198], [5.312, 2.271, 7.054], [5.851, 3.081, 4.647], [5.641, 5.54, 3.505], [9.983, 7.478, 8.402], [8.937, 9.65, 2.251]], "Si": [[1.205, 8.22, 4.942], [4.276, 7.684, 8.983], [9.25, 6.793, 5.114], [2.682, 2.639, 3.117], [6.318, 3.16, 6.172], [4.998, 5.702, 6.799], [1.451, 0.01, 2.724], [9.189, 0.418, 3.166], [5.573, 3.893, 3.298], [3.858, 8.091, 6.161], [8.23, 4.915, 8.953], [6.804, 6.683, 3.338], [0.247, 10.307, 5.551], [8.235, 0.164, 8.742], [9.11, 2.332, 7.284], [2.308, 5.62, 5.611], [4.086, 2.276, 8.106], [5.233, 0.034, 9.719], [10.396, 4.414, 6.776], [9.04, 9.17, 0.705], [10.282, 6.724, 9.799], [2.48, 8.086, 1.895], [1.242, 5.246, 2.517], [8.497, 7.62, 7.777], [1.594, 2.185, 6.188], [4.34, 0.088, 2.133], [9.11, 6.202, 1.266], [5.288, 4.757, 9.511], [5.888, 9.604, 4.336], [0.087, 2.526, 1.675]]}}, "structure_relaxed_by_dft": {"cubic_cell_side_angstrom": 10.548, "positions_angstrom": {"B": [[7.945, 2.712, 2.339], [9.831, 1.225, 10.018], [6.815, 8.728, 9.716], [8.187, 0.046, 5.803], [2.173, 6.573, 0.03], [6.371, 5.873, 1.015], [3.643, 8.662, 3.647]], "N": [[2.1, 6.426, 1.464], [0.109, 1.078, 2.582], [3.956, 8.948, 2.257], [9.851, 7.663, 0.627], [0.001, 2.766, 6.341], [5.398, 8.842, 9.57], [1.217, 9.799, 4.189], [8.653, 0.462, 7.116], [9.256, 0.115, 4.833], [5.273, 5.44, 0.503], [7.433, 6.358, 1.745], [9.164, 5.46, 10.259], [9.256, 4.042, 7.967], [2.886, 0.991, 2.511], [9.352, 10.408, 10.11], [1.407, 3.513, 2.193], [4.26, 9.125, 4.849], [4.738, 6.069, 8.481], [2.391, 7.283, 5.82]], "O": [[2.493, 7.82, 3.545], [4.123, 0.805, 8.804], [10.187, 5.558, 2.309], [1.8, 5.297, 4.068], [2.261, 2.524, 4.699], [7.45, 8.76, 0.332], [6.89, 10.177, 5.468], [1.244, 6.152, 9.685], [4.93, 0.479, 0.683], [7.806, 2.659, 6.295], [6.804, 4.169, 9.274], [9.123, 3.186, 1.788], [1.377, 4.955, 6.766], [0.36, 8.831, 6.231], [8.06, 6.254, 4.19], [3.125, 7.528, 10.194], [3.781, 4.991, 5.97], [7.958, 1.473, 2.907], [5.204, 7.147, 6.122], [10.485, 7.364, 4.254], [4.065, 3.457, 2.836], [6.246, 4.717, 6.626], [1.469, 9.318, 1.558], [6.732, 0.542, 9.306], [8.499, 7.811, 6.174], [5.538, 0.203, 3.239], [7.656, 6.342, 8.261], [7.695, 8.899, 8.52], [6.794, 3.466, 2.286], [2.675, 2.515, 7.338], [1.262, 0.622, 6.426], [0.19, 2.005, 0.102], [9.687, 5.466, 5.82], [9.021, 1.782, 8.986], [3.688, 8.531, 7.712], [6.454, 8.22, 3.632], [4.308, 3.47, 9.196], [5.296, 2.276, 7.047], [5.85, 3.086, 4.636], [5.622, 5.539, 3.504], [9.964, 7.465, 8.385], [8.913, 9.631, 2.258]], "Si": [[1.211, 8.198, 4.898], [4.264, 7.681, 8.988], [9.236, 6.796, 5.108], [2.678, 2.629, 3.101], [6.308, 3.159, 6.164], [4.999, 5.701, 6.809], [1.448, 0.006, 2.698], [9.175, 0.419, 3.16], [5.563, 3.894, 3.286], [3.847, 8.088, 6.162], [8.211, 4.909, 8.941], [6.796, 6.673, 3.343], [0.256, 10.284, 5.532], [8.228, 0.171, 8.732], [9.102, 2.319, 7.271], [2.315, 5.608, 5.609], [4.071, 2.279, 8.1], [5.229, 0.044, 9.703], [10.392, 4.408, 6.779], [9.034, 9.153, 0.713], [10.268, 6.72, 9.785], [2.497, 8.069, 1.867], [1.242, 5.233, 2.521], [8.477, 7.621, 7.759], [1.595, 2.174, 6.171], [4.341, 0.088, 2.126], [9.095, 6.185, 1.265], [5.269, 4.753, 9.526], [5.879, 9.595, 4.341], [0.087, 2.524, 1.662]]}}, "notes_on_the_results": {"known_limit": "Over the 6 cells of amorphous Si₈₁B₁₉ oxynitride with 31% N, 9 of the 42 B atoms have only two neighbours. The learned potential's fast quench often leaves such atoms, so boron's coordination here, and the properties that depend on it, needn't be a real glass's."}, "run_times": ["melt and quench on the learned potential PET-MAD-S 1.6 (with VASP's single points, to correct its pressure), 6 runs (98 to 101 atoms): 2,831 to 6,245 s each on 4 vCPUs (AMD EPYC, Intel Xeon).", "r²SCAN+rVV10 relaxation in VASP, 6 runs (98 to 101 atoms): 183 to 441 s each on 16 vCPUs (AMD EPYC, Intel Xeon).", "r²SCAN response to a field in VASP, 4 runs (98 atoms): 1,190 to 1,614 s each on 16 vCPUs (AMD EPYC).", "r²SCAN+rVV10 force constants in VASP, 4 runs (98 atoms): 482 to 572 s each on 16 vCPUs (AMD EPYC, Intel Xeon).", "r²SCAN+rVV10 elastic constants in VASP, 6 runs (98 to 101 atoms): 541 to 1,002 s each on 16 vCPUs (AMD EPYC, Intel Xeon).", "HSE06 levels in VASP, 4 runs (98 atoms): 89 to 134 s each on 16 vCPUs (AMD EPYC, Intel Xeon).", "r²SCAN optical spectrum in VASP, 4 runs (98 atoms): 289 to 363 s each on 16 vCPUs (Intel Xeon).", "r²SCAN response to a field in VASP (again, by damped steps, as the Born charges had missed their sum rule) (98 atoms): 1,971 s on 16 vCPUs (Intel Xeon)."]}